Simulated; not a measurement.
{"formula": "TiPt2Au", "space_group": "Pmmn", "property": "Mössbauer parameters", "of": {"nucleus": "197Au"}, "method": {"name": "r²SCAN", "program": "dft", "known_error": "Those of linear gold(I) were 11 to 38% too small, and those of square-planar gold(III) up to 1.9 mm/s off, most of all where the measured one is near zero."}, "notes": ["Spin–orbit coupling is left out, which can move the gradients at and beside Pt and Au. In our tests it moved some heavy elements' by next to nothing, and Bi's in Bi₂Se₃ by over half."], "values": {"sites": {"Au": {"isomer_shift_mm_per_s": null, "quadrupole_splitting_mm_per_s": 1.64, "Vzz_1e21_V_per_m2": 15.3, "asymmetry": 0.31, "Vzz_axis": "along b (towards a neighbouring Ti)"}}}, "structure": {"origin_choice": 2, "cell": {"a": 4.6, "b": 5.594, "c": 4.856}, "sites": [["Ti", "2a", 0.25, 0.25, 0.1722], ["Pt", "4e", 0.25, 0.0008, 0.6727], ["Au", "2b", 0.25, 0.75, 0.1664]], "relaxed_in": "r²SCAN", "starting_structure": "a calculated one from the Alexandria database"}, "ground_state": {"method": "r²SCAN", "program": "dft", "energy_above_hull_meV_per_atom": 34, "magnetic_order": "none"}, "notes_on_the_results": {"notes": ["The parameters are for atoms at rest. Velocities are for the γ ray of 77.3 keV. The splitting has the sign of eQVzz, for the ground level's tabulated quadrupole moment Q of +547 mb (Stone, IAEA, INDC(NDS)-0833, 2021).", "At Au the isomer shift comes out as +2.32 mm/s.", "By Löwdin's projections in the DFT code, Au's d orbitals hold 9.60 electrons, and dxy + dx²−y² − (dxz + dyz)/2 − dz² is +0.02, with z along the axis of Vzz. These counts move charge from anions to cations, so they compare only between sites with like neighbours, and to about 0.03 electron. A positive imbalance makes Vzz more positive, but uneven p orbitals, which aren't counted, often outweigh it.", "The isomer shift is against a source in Pt, from the density at the nucleus by a straight line that is fitted to the measured shifts of 12 sites. It misses those by nearly a fifth of their range, so the shift isn't given as a value."]}, "run_times": {"this_property": ["r²SCAN single point with electric field gradients (8 atoms, 3,120 k-points): 3.5 min on 4 vCPUs (Intel Xeon).", "r²SCAN single point with electric field gradients on a coarser k-mesh as a check (8 atoms, 1,440 k-points): 45 s on 4 vCPUs (Intel Xeon).", "r²SCAN single point (8 atoms, 756 k-points): 40 s on 4 vCPUs (AMD EPYC).", "Together these used 20 vCPU-minutes."]}}